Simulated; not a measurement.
{"formula": "Sc2TaCo5B2", "space_group": "P4/mbm", "property": "orbital make-up of the electronic states", "method": {"name": "r²SCAN, with Löwdin's projections of the states", "program": "our DFT code", "known_error": "In our tests on 61 crystals, our DFT code and VASP agreed within 0.05 eV on a centre and 1 point on a share nine times in ten, but another choice of orbitals often changes a share by 10 to 60% of itself, and typically moves a centre by 0.1 eV, or by 0.3 for an early metal's d and 0.7 for a metal's p."}, "notes": ["Our DFT code projects the states on free atoms' orbitals, made orthogonal by Löwdin's method, and our own script averages over energy, so counts and shares are approximate.", "A shell's centre is the mean energy of the middle 80% of its filled states, over all its element's atoms, and its marks are the means around their 10% and 90% points. Its count includes its share of the bonds, so a formally empty shell has one too.", "Energies are from the Fermi level, and states are counted down to −12 eV, or −17 for Sc 3d, Ta 5d and B 2p. A shell may have gaps between its marks, so its centre is a mean and needn't be a level. Weight in a distant band can pull a mark far out, and the centre too.", "Densities of states are of both spins, and are converged to about 5%, except beside narrow peaks and in dips. Those at the Fermi level are averaged over about 0.1 eV, so beside a steep edge they take in its tail.", "The rest of the states lies in shells that aren't named, such as most elements' outer s, or in no orbital, as between the atoms. Most metals' empty p shells aren't projected on, so their neighbours' counts and shares take in part of that weight.", "The d shell of Sc is wide enough to take in part of the neighbours' states, so its weight in the filled states and at the Fermi level can be too high.", "These states are calculated without spin–orbit coupling, which would split Ta 5d.", "The remaining notes are on the crystal's structure and ground state.", "r²SCAN puts the magnetic metals Cr, Fe and Co too low in energy beside many of their compounds, so one that has been made can seem unstable, most of all where that element is among its competing phases.", "r²SCAN can give a metal moments that are too large, or that the real one lacks, and can choose the wrong order."], "caution": "The crystal's structure or ground state is in some doubt; see the notes after the results.", "structure": {"cell": {"a": 8.845, "c": 3.001}, "sites": [["Sc", "4g", 0.1757, 0.6757, 0], ["Ta", "2a", 0, 0, 0], ["Co", "2c", 0, 0.5, 0.5], ["Co", "8j", 0.0686, 0.2248, 0.5], ["B", "4g", 0.3819, 0.8819, 0]], "relaxed_in": "r²SCAN", "starting_structure": "a calculated one from the Alexandria database"}, "values": {"filled_shells": {"Sc 3d": {"electrons_per_atom": 1.9, "centre_eV": -2.56, "lower_mark_eV": -5.8, "upper_mark_eV": -0.8}, "Ta 5d": {"electrons_per_atom": 4.0, "centre_eV": -3.01, "lower_mark_eV": -4.7, "upper_mark_eV": -1.2}, "Co 3d": {"electrons_per_atom": 7.8, "centre_eV": -2.39, "lower_mark_eV": -4.3, "upper_mark_eV": -1.1}, "B 2p": {"electrons_per_atom": 2.8, "centre_eV": -4.15, "lower_mark_eV": -6.3, "upper_mark_eV": -1.4}}, "states_at_the_fermi_level_per_eV_per_atom": 0.3, "mean_states_per_eV_per_atom_in_ranges_from_the_fermi_level": {"−1.5 to 0 eV": 0.79, "−0.3 to 0 eV": 0.31, "0 to 0.3 eV": 0.33, "0 to 1.5 eV": 0.72}, "shares_at_the_fermi_level_percent": {"Co 3d": 49, "Sc 3d": 14, "Ta 5d": 12, "B 2p": 9, "the rest": 17}, "states_at_the_fermi_level_per_eV_per_atom_of_its_element": {"Sc 3d": 0.21, "Ta 5d": 0.35, "Co 3d": 0.29, "B 2p": 0.13}}, "ground_state": {"method": "r²SCAN", "program": "our DFT code", "energy_above_hull_meV_per_atom": 27, "magnetic_order": "ferrimagnetic", "kind_of_order_is_decided_in_this_method": false}, "notes_on_the_results": {"notes": ["Within 1.5 eV of the Fermi level the density of states, per eV and atom and averaged over about 0.1 eV, is highest (1.79) at the lower end of that range. Within 1.5 eV of the Fermi level it is lowest (0.28) at −0.45 eV.", "The remaining notes are on the crystal's structure and ground state.", "The magnetic order is undecided, since the lowest states are too close to rank with confidence.", "In its magnetic order, a distortion strains the crystal by up to 0.8% and shifts atoms by up to 0.03 Å, which is averaged out in the structure that is given."]}, "run_times": {"this_property": ["Our DFT code, r²SCAN single point with density of states, with its SCF unconverged (20 atoms, 192 k-points, 1,408-point k-mesh for the density of states, spin-polarised): 3.7 min on 16 vCPUs (AMD EPYC).", "Our DFT code, r²SCAN single point with density of states (20 atoms, 192 k-points, 1,408-point k-mesh for the density of states, spin-polarised): 6.2 min on 32 vCPUs (Intel Xeon).", "Together these used 4.3 vCPU-hours."]}}